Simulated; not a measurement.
{"formula": "LaPd3Au9", "space_group": "C2/m", "property": "band gap", "method": {"name": "HSE06, without phonons or spin–orbit coupling", "program": "dft", "known_error": "In our tests HSE06 closed several narrow gaps, of up to 0.3 eV, and an optical one of 0.75 eV. A zero can also be false where the real crystal has a lower symmetry."}, "values": {"band_gap_eV": 0.0, "band_gap_with_spin_orbit_eV": null}, "structure": {"cell": {"a": 5.658, "b": 13.028, "c": 7.104, "beta": 112.37}, "sites": [["La", "2a", 0, 0, 0], ["Pd", "2c", 0, 0, 0.5], ["Pd", "4e", 0.25, 0.25, 0], ["Au", "2d", 0, 0.5, 0.5], ["Au", "8j", 0.1087, 0.3909, 0.2155], ["Au", "8j", 0.1556, 0.1729, 0.3389]], "relaxed_in": "r²SCAN", "starting_structure": "a calculated one from the Alexandria database"}, "ground_state": {"method": "r²SCAN", "program": "dft", "energy_above_hull_meV_per_atom": 19, "band_gap_eV": 0.0, "band_gap_with_spin_orbit_eV": 0.0, "magnetic_order": "none"}, "notes_on_the_results": {"notes": ["HSE06 with spin–orbit coupling wasn't run, since so plain a metal would have no gap with it either."]}, "run_times": {"this_property": ["HSE06 single point with band energies (13 atoms, 80 k-points, bands at 10 k-points): 73 s on 16 vCPUs (Intel Xeon)."]}}